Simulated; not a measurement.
{"formula": "SrGeMoO5", "space_group": "C2/c", "property": "effective masses", "method": {"name": "r²SCAN+U without spin–orbit coupling or phonons, as the bare bands' conductivity masses, averaged over each edge's carriers at 300 K", "program": "The DFT code and BoltzTraP2 26.3.1", "known_error": "We have no test on magnets, whose masses depend strongly on the functional and the U."}, "notes": ["A carrier's mass is the harmonic mean over directions.", "The distance to the next band is the least at one k-point, among the states within 0.1 eV of the edge.", "The moments are held in their order, which a real crystal may have lost at 300 K. Another order, even of nearly the same energy, can halve or double a heavy mass.", "Values are capped at 50 mₑ. A heavier mass is only rough, and the interpolation's noise can make it far too light.", "These masses can depend strongly on the U, and with the same U two codes differed by a quarter in one of our tests. Real carriers in such a crystal may hop as small polarons, which are left out.", "The remaining notes are on the crystal's structure and ground state.", "The gap in r²SCAN+U may be too narrow, but a U on Mo or W can also open a gap in a crystal that is really a metal.", "r²SCAN+U can choose the wrong magnetic order, or give one to a crystal that really has none."], "structure": {"cell": {"a": 6.908, "b": 9.26, "c": 7.365, "beta": 114.06}, "sites": [["Sr", "4e", 0, 0.3316, 0.25], ["Ge", "4e", 0, 0.6861, 0.25], ["Mo", "4a", 0, 0, 0], ["O", "4e", 0, 0.0599, 0.25], ["O", "8f", 0.1027, 0.2111, 0.609], ["O", "8f", 0.188, 0.4335, 0.9153]], "relaxed_in": "r²SCAN+U (U = 2.7 eV on Mo)", "starting_structure": "a calculated one from the Alexandria database"}, "values": {"electron_mass_mₑ": 2.4, "electron_masses_by_direction_mₑ": {"along c": 0.91, "normal to the bc plane": 7.0, "along b": "over 50"}, "electron_density_of_states_mass_mₑ": 7.8, "effective_density_of_conduction_states_at_300_K_per_cm3": 5.4e+20, "distance_to_the_next_conduction_band_of_its_spin_eV": 0.0, "hole_mass_mₑ": 0.8, "hole_masses_by_direction_mₑ": {"along c": 0.27, "normal to the bc plane": 27, "along b": "over 50"}, "hole_density_of_states_mass_mₑ": 6.2, "effective_density_of_valence_states_at_300_K_per_cm3": 3.9e+20, "distance_to_the_next_valence_band_of_its_spin_eV": 0.0}, "ground_state": {"method": "r²SCAN+U", "program": "dft", "energy_above_hull_meV_per_atom": 0, "magnetic_order": "antiferromagnetic"}, "notes_on_the_results": {"notes": ["Electrons: 0.91 mₑ along c, 7.03 normal to the bc plane and 150 along b, with a harmonic mean of 2.40. Their density-of-states mass, with all bands and valleys, is 7.77 mₑ. At the edge's own wavevector, the next band of its spin lies 0.98 eV higher. Among the states within 0.1 eV of the edge, that vertical distance falls to zero.", "Holes: 0.27 mₑ along c, 26.9 normal to the bc plane and 100 along b, with a harmonic mean of 0.80. Their density-of-states mass, with all bands and valleys, is 6.25 mₑ. At the edge's own wavevector, the next band of its spin lies 0.05 eV lower. Among the states within 0.1 eV of the edge, that vertical distance falls to zero.", "The magnetic cell is twice as large as the crystal's primitive cell. That folds the bands, so the next band can be the same one, brought from another wavevector.", "The interpolation failed our checks on a uniform k-mesh of 144 points, so these masses are from one of 980, with any finer points near the band edges."]}, "run_times": {"this_property": ["r²SCAN+U single point with band energies, 31 runs (32 atoms, 96 k-points, spin-polarised): from 27 s (bands at 1 k-point) to 3.1 min (bands at 461 k-points) on 16 vCPUs (AMD EPYC), summing to 60 min.", "BoltzTraP2, band interpolation and Boltzmann transport (32 atoms, 8 bands, 791 irreducible k-points): 42 s on 4 vCPUs (AMD EPYC).", "BoltzTraP2, band interpolation and Boltzmann transport, 2 runs (32 atoms, 8 bands): 1.9 min (2,285 irreducible k-points) and 9.6 min (4,454 irreducible k-points) on 32 vCPUs.", "Together these used 22 vCPU-hours."]}}